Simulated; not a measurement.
{"formula": "KFeVS3", "space_group": "P2_1/m", "property": "relaxed structure and formation energy", "method": {"name": "r²SCAN", "program": "dft", "known_error": "On compounds other than oxides and halides in our tests, it missed measured formation enthalpies by 0.06 eV per atom and volumes by 1.6% on average. Its competing phases and elements may have used any of our builds. Put on one zero, their energies agreed within 0.13 meV per atom in nine of ten, but about one magnetic run in fifty ended in another state."}, "notes": ["The hull is built from a list of measured and predicted phases of these elements, in the same method. Most of those were relaxed by a learned potential and then loosely by DFT, which in a few left the potential's cell as it was.", "In our tests the cohesive energies of 22 transition metals missed by 0.4 eV per atom on average, and a compound carries its elements' errors in proportion.", "A label such as S1 counts that element's sites, in the structure's order.", "Our list of phases has no other structure of this formula, so none was compared.", "Its gap is called direct or indirect in the zone of the magnetic cell, which is twice as large as the crystal's primitive cell and folds its bands.", "r²SCAN's large moments can open a gap in a chalcogenide or pnictide of Fe, Co or Ni that is really a metal, as FeSe is, though a real gap may also be over twice as wide.", "r²SCAN can choose the wrong magnetic order, or give one to a crystal that really has none."], "values": {"formation_energy_eV_per_atom": -1.123, "energy_above_hull_meV_per_atom": 18, "cohesive_energy_eV_per_atom": 4.3, "band_gap_eV": 0.33, "gap_is_direct": false, "least_direct_gap_eV": 0.46, "density_g_per_cm3": 3.22, "volume_Å3_per_atom": 20.83, "magnetic_order": "antiferromagnetic", "kind_of_order_is_decided_in_this_method": true, "net_moment_μB_per_formula_unit": 0.0, "dimensions_of_bonding": 3, "is_polar": false, "nearest_neighbours_Å": {"Fe–S": 2.19, "V–S": 2.46, "K–S": 3.11}, "neighbours": {"K": "7 S at 3.11 to 3.43 Å [1 more S at 4.02 Å]", "Fe": "4 S (1 at 2.19, 2 at 2.33 and 1 at 2.34 Å), 2 V at 2.76 Å and 2 Fe at 2.84 Å [FeS₄ tetrahedron, angles 103 to 117°]", "V": "6 S (3 at 2.46, 2 at 2.47 and 1 at 2.54 Å) and 2 Fe at 2.76 Å [VS₆ octahedron, angles 83 to 100°]", "S1": "3 V at 2.46 Å and 2 K at 3.11 Å", "S2": "3 Fe (2 at 2.33 and 1 at 2.34 Å), 1 V at 2.54 Å and 2 K at 3.43 Å", "S3": "1 Fe at 2.19 Å, 2 V at 2.47 Å and 3 K (1 at 3.19 and 2 at 3.23 Å)"}, "shortest_distances_of_other_pairs_Å": {"K–K": 3.66, "V–V": 3.66, "K–Fe": 3.87}, "lowest_mixture_of_other_formulas": [{"formula": "K3Fe2S4", "space_group": "Pnma", "share_of_atoms": 0.375, "formation_energy_eV_per_atom": -1.13, "structure_is_from": "the Materials Project"}, {"formula": "KFe2S3", "space_group": "Cmcm", "share_of_atoms": 0.25, "formation_energy_eV_per_atom": -0.91, "structure_is_from": "the Materials Project"}, {"formula": "V5S6", "space_group": "P-31c", "share_of_atoms": 0.229, "formation_energy_eV_per_atom": -1.308, "structure_is_by_analogy": true}, {"formula": "V3S4", "space_group": "C2/m", "share_of_atoms": 0.146, "formation_energy_eV_per_atom": -1.304, "structure_is_from": "the Materials Project"}], "energy_above_that_mixture_meV_per_atom": 18}, "structure": {"cell": {"a": 8.118, "b": 3.656, "c": 9.425, "beta": 116.68}, "sites": [["K", "2e", 0.0034, 0.25, 0.2437], ["Fe", "2e", 0.531, 0.25, 0.6247], ["V", "2e", 0.4656, 0.25, 0.1547], ["S", "2e", 0.3414, 0.25, 0.864], ["S", "2e", 0.6678, 0.25, 0.453], ["S", "2e", 0.7499, 0.25, 0.8694]], "relaxed_in": "r²SCAN", "before_relaxation": {"source": "a calculated one from the Open Quantum Materials Database", "space_group": "P2_1/m", "cell": {"a": 7.983, "b": 3.448, "c": 9.323, "beta": 114.79}, "sites": [["K", "2e", 0.0086, 0.25, 0.2689], ["Fe", "2e", 0.5238, 0.25, 0.6081], ["V", "2e", 0.472, 0.25, 0.1705], ["S", "2e", 0.344, 0.25, 0.8803], ["S", "2e", 0.6855, 0.25, 0.4427], ["S", "2e", 0.7447, 0.25, 0.854]]}}, "notes_on_the_results": {"notes": ["DFT reaches this structure both by itself and after a learned potential has taken the relaxation's first steps. No distortion of lower symmetry was looked for, except any that an order of spins or orbitals brings, so the crystal may be unstable against one.", "Through its 4 S, Fe shares edges with 2 Fe and 2 V, and corners with 2 Fe (Fe–S–Fe 103°) and 1 V. Through its 6 S, V shares edges with 2 Fe and 4 V, and a corner with 1 Fe. That count leaves out K.", "The formation energy is relative to bcc K, ferromagnetic bcc Fe, bcc V and orthorhombic S₈."]}, "run_times": {"relaxation_and_ground_state": ["The learned potential PET-OMat, first guess at the structure, which DFT may not use (12 atoms): 11 s on 4 vCPUs (AMD EPYC).", "r²SCAN single point, 2 runs (12 atoms, spin-polarised): 2.3 min (48 k-points) and 2.8 min (40 k-points) on 4 vCPUs (AMD EPYC).", "r²SCAN relaxation, 8 runs: from 16 s (12 atoms, 168 k-points, 7 steps) to 4.2 min (24 atoms, 84 k-points, spin-polarised, 10 steps) on 16 vCPUs, summing to 8.3 min.", "r²SCAN single point (12 atoms, 168 k-points, light settings): 8 s on 4 vCPUs (AMD EPYC).", "r²SCAN single point, 43 runs (spin-polarised): from 5 s to 89 s (both of those: 12 atoms, 168 k-points, light settings) on 16 vCPUs, summing to 14 min.", "r²SCAN single point with band energies, 3 runs (24 atoms, 80 k-points, spin-polarised): from 15 s (bands at 25 k-points) to 31 s (bands at 92 k-points) on 16 vCPUs (AMD EPYC), summing to 62 s.", "Together these used 6.5 vCPU-hours."]}}